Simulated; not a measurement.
{"formula": "Tl3Np2PuSe6", "space_group": "C2/m", "property": "effective masses", "method": {"name": "r²SCAN+rVV10 without spin–orbit coupling or phonons, as the bare bands' conductivity masses, averaged over each edge's carriers at 300 K", "program": "The DFT code and BoltzTraP2 26.3.1", "known_error": "We have no test on magnets or on bands as narrow as its electrons', whose masses depend strongly on the functional, and whose real carriers often hop as small polarons."}, "notes": ["A carrier's mass is the harmonic mean over directions.", "The distance to the next band is the least at one k-point, among the states within 0.1 eV of the edge.", "The moments are held in their order, which a real crystal may have lost at 300 K. Another order, even of nearly the same energy, can halve or double a heavy mass.", "Values are capped at 50 mₑ. A heavier mass is only rough, and the interpolation's noise can make it far too light.", "In reality an actinide's 5f bands are much changed by spin–orbit coupling and by correlation, which are left out, so the figures for any edge that is made of them are only a rough guide.", "The remaining notes are on the crystal's structure and ground state.", "A partly filled 5f shell has several states in r²SCAN, and a calculation can end in one that is up to 0.1 eV per atom above the lowest, with another gap and another ranking of the magnetic orders.", "The ground state's moments on neptunium and plutonium are the spins alone, without the orbital moments that spin–orbit coupling brings. The real moments on neptunium and plutonium, and their order, may be quite different, or they may vanish.", "r²SCAN+rVV10 can choose the wrong magnetic order, or give one to a crystal that really has none."], "caution": "Some of these results are doubtful; see the notes after them.", "structure": {"cell": {"a": 7.349, "b": 12.831, "c": 8.024, "beta": 108}, "sites": [["Tl", "2a", 0, 0, 0], ["Tl", "4g", 0, 0.3339, 0], ["Np", "4h", 0, 0.1667, 0.5], ["Pu", "2d", 0, 0.5, 0.5], ["Se", "4i", 0.2373, 0, 0.7097], ["Se", "8j", 0.2363, 0.3336, 0.7098]], "relaxed_in": "r²SCAN+rVV10", "starting_structure": "a calculated one from the Alexandria database"}, "values": {"electron_mass_mₑ": 5.5, "electron_masses_by_direction_mₑ": {"along a": 3.2, "along b": 4.2, "normal to the ab plane": "over 50"}, "electron_density_of_states_mass_mₑ": 5.1, "effective_density_of_conduction_states_at_300_K_per_cm3": 2.9e+20, "distance_to_the_next_conduction_band_of_its_spin_eV": 0.07, "hole_mass_mₑ": 1.0, "hole_masses_by_direction_mₑ": {"along b": 0.45, "along a": 1.4, "normal to the ab plane": "over 50"}, "hole_density_of_states_mass_mₑ": 1.5, "effective_density_of_valence_states_at_300_K_per_cm3": 4.8e+19, "distance_to_the_next_valence_band_of_its_spin_eV": 0.09}, "ground_state": {"method": "r²SCAN+rVV10", "program": "dft", "energy_above_hull_meV_per_atom": 0, "magnetic_order": "antiferromagnetic"}, "notes_on_the_results": {"notes": ["Electrons: 3.22 mₑ along a, 4.22 along b and 780 normal to the ab plane, with a harmonic mean of 5.47. Their density-of-states mass, with all bands and valleys, is 5.10 mₑ. At the edge's own wavevector, the next band of its spin lies 0.15 eV higher. Among the states within 0.1 eV of the edge, that vertical distance falls to about 0.07 eV.", "Holes: 0.45 mₑ along b, 1.42 along a and over 170 normal to the ab plane, with a harmonic mean of 1.02. Their density-of-states mass, with all bands and valleys, is 1.53 mₑ. At the edge's own wavevector, the next band of its spin lies 0.19 eV lower. Among the states within 0.1 eV of the edge, that vertical distance falls to about 0.09 eV.", "The gap of these bands, 0.48 eV, is well under HSE06's, 1.79, so their edges may be other states than the real ones, or have other shapes.", "The magnetic cell is twice as large as the crystal's primitive cell. That folds the bands, so the next band can be the same one, brought from another wavevector.", "The remaining notes are on the crystal's structure and ground state.", "r²SCAN puts the filled 5f levels of neptunium and plutonium too high and the empty ones too low, so the real gap may be much wider than r²SCAN's. The ground state leaves out spin–orbit coupling, which may narrow or close its gap."]}, "run_times": {"this_property": ["r²SCAN+rVV10 single point with band energies, with its SCF unconverged, 6 runs (24 atoms, 120 k-points, spin-polarised): from 7.8 min (bands at 320 k-points) to 16 min (bands at 196 k-points) on 16 vCPUs, summing to 74 min.", "r²SCAN+rVV10 single point with band energies, 5 runs (24 atoms, 120 k-points, spin-polarised): from 11 min (bands at 27 k-points) to 31 min (bands at 320 k-points) on 32 vCPUs, summing to 1.7 h.", "BoltzTraP2, band interpolation and Boltzmann transport (24 atoms, 12 bands, 440 irreducible k-points): 4 s on 4 vCPUs (AMD EPYC).", "Together these used 75 vCPU-hours."]}}